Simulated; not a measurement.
{"what": "The least recoil energy that knocks NH off a surface, as in sputtering and in the ion step of plasma atomic layer etching", "surface": "bare β-Si₃N₄(10-10), then modified (added HF: 1 in the cell, or 0.8 per nm²)", "kick": "It's given to the group NH, led by its N, along the outward normal. All its atoms get the same velocity, whereas a real collision usually hits one. Of a recoil of the N alone, only 93% would be the motion of the group as a whole, so its threshold could be quite different.", "series": "Other records change the material, its ending, the modifier, its coverage, the kicked atoms or the angle.", "method": "Born–Oppenheimer molecular dynamics in plane-wave PAW DFT, with r²SCAN in VASP, a cutoff of 400 eV and no dipole correction. It has Γ alone, Gaussian smearing of 0.08 eV, whose free energy it follows, and the PAW files F, H, N and Si.", "search": "The kicked atoms are given one common velocity, and the rest start still, at 0 K. Velocity Verlet moves them on VASP's forces, with no thermostat and a time step that keeps each move under about 0.1 Å. As bonds stretch, the electrons are solved again from spin-polarised starts, and a lower state is taken. A trial near the threshold then goes back to about where that state became the lower. The energy that it still gains is added to the outward motion of the kicked atoms and their ligands. A trial ends once the leading atom has turned back, or has come clear, with whatever it carries, by 2.5 Å more than the covalent radii's sum and at least 4 Å, or by 0.8 Å less once it's over the whole slab and pulled by under 0.2 eV/Å. One that does neither in 1.6 ps or 700 steps, or that nears the slab's next image, counts as not leaving. One that is clear counts as leaving if it has energy to spare. That is its kinetic energy along the normal, less the binding that remains and the numerical drift of the total energy, of which a hot molecule, or one with atoms that weren't kicked, is charged only its rise's share. The binding comes from the slab and the fragment calculated apart, each neutral and as it stands. Kicks are tried until one that takes it off and one that doesn't lie within 6%. That assumes that a stronger kick never does less, which can fail where the atom runs into others or can take them with it. Where that seemed likely, a weaker kick was tried too.", "limits": "This is one site and one direction, and counts only the first flight. What leaves is taken to be neutral, and the electrons stay in their lowest state that was found. Their total spin is free to change, which a real flight may be too quick for, and would then cost more. There are no vibrations, which would spread the threshold, and no spin–orbit coupling, which would lower it for a heavy open-shell atom. It isn't the ion energy at which sputtering begins, since an ion passes on only part of its energy, and that has to be turned outwards.", "check_against_measurements": "Three thresholds in r²SCAN were checked against electron-beam damage. A threshold's largest part is the energy to free an atom, which was checked by 24 elements' cohesive energies, without zero-point or spin–orbit terms. In r²SCAN those are a mean of 0.36 eV (6%) off, and the differences between elements 0.51 eV (25%), of which 94% have the right sign. The three thresholds meet the marks that were set beforehand, and those differences miss theirs, of 20%. Neither check has a surface of this sort, so it's unchecked.", "slab": "FH₁₃N₄₈Si₃₆, over 132 Å². The slab was cut from the bulk crystal, with six planes of Si. Its lowest layers are held at the bulk's places, and their cut bonds are capped with H. Its top was annealed with the learned potential PET-MAD-S 1.6, and r²SCAN+rVV10 then chose among several forms. Of the surface before its modification: This is the cleaved face, on which half of the threefold Si atoms have sunk towards a fourth N. It has states in the gap. The modified layer is the lowest, in r²SCAN+rVV10 in our DFT code, of those that learned potentials proposed after 4,624 trial structures. A plasma leaves a layer that is less ordered, and often thicker. Its lattice is r²SCAN+rVV10's, from our DFT code. Its free atoms were relaxed in r²SCAN in VASP, to a largest force of 0.02 eV/Å.", "threshold_in_r²SCAN": {"eV": 8.98, "between_eV": [8.758, 9.198], "found": "as the middle of those two kicks, to within 2.5%", "the_N_leaves_just_above_it_as": "NH", "ratio_to_the_frozen_removal_energy": 1.28}, "the_kicked_atoms": {"about": "In r²SCAN, before the kick. Bonds are judged by distance, up to 1.25 times the covalent radii's sum, but none is counted between a compound's cations, and only one for an H on a non-metal. Bader's charges scatter by about 0.1 e between like atoms.", "kicked_mass_Da": 15.0, "depth_of_the_N_under_the_highest_atom_Å": 2.06, "bonds_to_the_rest_Å": {"N–Si": [1.69, 1.71]}, "bonds_within_the_group_Å": {"N–H": [1.02]}, "Bader_charges_e": {"the_kicked_N": -2.0, "the_whole_group": -1.51, "mean_of_the_atoms_that_hold_it": {"Si": 3.08}}, "the_slab's_gap_on_these_k_points_eV": 2.11}, "frozen_removal_energy": {"about": "The energy to take the kicked atoms far away with every atom frozen, theirs and the slab's, as single points on the r²SCAN structure. The slab and the free atoms are each neutral, and each the lowest that a few starting spins led to. The other methods start from r²SCAN's electronic states, and only rVV10 has long-range dispersion. Nothing relaxes, so it's more than a desorption energy.", "eV": {"r²SCAN": 7.03, "r²SCAN+rVV10": 7.14, "PBEsol": 7.31, "RPBE": 6.3, "HSE06": 7.01}, "the_methods": "agree that it costs energy", "spread_eV": 1.01, "spread_%_of_r²SCAN's": 14.4, "moments_in_r²SCAN_μB": {"free NH": 2, "the slab that is left": 0.0}}, "trials_in_r²SCAN": [{"kick_eV": 8.758, "outcome": "the N turned back", "after_fs": 65, "steps_calculated": 64, "highest_rise_of_the_group's_centre_Å": 2.01, "gained_by_changes_of_spin_state_eV": 0.05, "drift_of_the_total_energy_%_of_the_kick": 0.5}, {"kick_eV": 9.198, "outcome": "NH leaves", "after_fs": 99, "steps_calculated": 99, "highest_rise_of_the_group's_centre_Å": 3.69, "kinetic_energy_along_the_normal_eV": 0.45, "binding_that_remains_eV": 0.01, "spare_eV": 0.41, "gained_by_changes_of_spin_state_eV": 0.09, "drift_of_the_total_energy_%_of_the_kick": 0.9}, {"kick_eV": 9.419, "outcome": "NH leaves", "after_fs": 62, "steps_calculated": 67, "highest_rise_of_the_group's_centre_Å": 3.1, "kinetic_energy_along_the_normal_eV": 0.88, "binding_that_remains_eV": 0.06, "spare_eV": 0.79, "gained_by_changes_of_spin_state_eV": 0.08, "drift_of_the_total_energy_%_of_the_kick": 0.6}, {"kick_eV": 10.13, "outcome": "NH leaves", "after_fs": 49, "steps_calculated": 47, "highest_rise_of_the_group's_centre_Å": 3.1, "kinetic_energy_along_the_normal_eV": 2.1, "binding_that_remains_eV": 0.09, "spare_eV": 1.98, "gained_by_changes_of_spin_state_eV": 0.07, "drift_of_the_total_energy_%_of_the_kick": 0.3}], "the_slowest_flight_that_left": {"about": "In r²SCAN, after the kick of 9.198 eV. The rise, the kinetic energy and the pull are along the normal, for the centre of mass of the kicked atoms with any ligands that hung on them, less any that have broken away. Their moment is that within the PAW spheres, which hold only part of it.", "columns": ["fs", "rise_Å", "kinetic_energy_eV", "the_cell's_potential_energy_eV", "pull_back_eV_per_Å", "moment_μB"], "rows": [[5.15, 0.53, 6.91, 2.22, 6.98, 0.0], [11.48, 1.04, 3.49, 4.81, 5.96, 0.0], [21.35, 1.54, 1.23, 6.96, 2.21, 0.19], [34.05, 2.0, 0.88, 7.25, 0.79, 1.12], [51.27, 2.51, 0.55, 6.94, 0.38, 1.27], [71.26, 3.02, 0.46, 7.22, 0.04, 1.26], [91.62, 3.51, 0.45, 7.26, -0.01, 1.27]], "hardest_pull_eV_per_Å": 7.15, "at_a_rise_of_Å": 0.62, "as_NH_comes_clear": {"angle_from_the_normal_deg": 37, "kinetic_energy_of_its_sideways_motion_eV": 0.26, "kinetic_energy_of_its_rotation_and_vibration_eV": 0.43, "kinetic_energy_of_the_slab_eV": 1.14, "largest_move_of_an_atom_of_the_slab_Å": 0.33}}, "tests_of_the_method": {"The frozen removal energy in r²SCAN on a shifted 2×2 mesh": {"eV": 7.06, "difference_eV": 0.03, "difference_%": 0.5}}, "structure": {"about": "In Å, with atoms counted from 0.", "cell": [[11.558, 0.0, 0.0], [-1.572, 11.451, 0.0], [0.0, 0.0, 22.4]], "symbols": ["Si", "Si", "Si", "Si", "Si", "Si", "N", "N", "N", "N", "N", "N", "N", "N", "N", "N", "N", "N", "N", "N", "N", "N", "N", "N", "Si", "Si", "Si", "Si", "Si", "Si", "Si", "Si", "Si", "Si", "Si", "Si", "H", "H", "H", "H", "H", "H", "H", "H", "H", "H", "H", "H", "N", "N", "N", "N", "N", "N", "N", "N", "N", "N", "N", "N", "Si", "Si", "Si", "Si", "Si", "Si", "Si", "Si", "Si", "Si", "Si", "Si", "N", "N", "N", "N", "N", "N", "N", "N", "N", "N", "N", "N", "N", "N", "N", "N", "N", "N", "Si", "Si", "Si", "Si", "Si", "Si", "H", "F"], "positions": [[8.683, 2.225, 3.477], [10.872, 0.317, 3.477], [6.495, 4.134, 3.477], [-0.071, 9.859, 3.477], [2.118, 7.951, 3.477], [4.306, 6.042, 3.477], [5.232, 0.477, 3.956], [5.848, 10.02, 3.956], [3.044, 2.386, 3.956], [8.037, 8.111, 3.956], [10.225, 6.203, 3.956], [0.855, 4.294, 3.956], [7.058, 2.571, 3.975], [9.247, 0.663, 3.975], [4.87, 4.48, 3.975], [9.863, 10.205, 3.975], [0.493, 8.297, 3.975], [2.681, 6.388, 3.975], [3.159, 9.145, 4.179], [5.348, 7.237, 4.179], [0.971, 11.054, 4.179], [7.536, 5.328, 4.179], [9.725, 3.42, 4.179], [0.355, 1.511, 4.179], [2.614, 10.729, 4.629], [4.802, 8.82, 4.629], [1.998, 1.186, 4.629], [6.991, 6.912, 4.629], [9.18, 5.004, 4.629], [-0.19, 3.095, 4.629], [6.138, 1.516, 4.997], [6.754, 11.059, 4.997], [3.95, 3.425, 4.997], [8.943, 9.15, 4.997], [-0.427, 7.242, 4.997], [1.761, 5.333, 4.997], [4.838, 0.961, 3.159], [5.454, 10.504, 3.159], [2.649, 2.87, 3.159], [7.642, 8.595, 3.159], [9.831, 6.686, 3.159], [0.461, 4.778, 3.159], [8.768, 2.326, 2.0], [10.956, 0.417, 2.0], [6.58, 4.234, 2.0], [0.014, 9.96, 2.0], [2.203, 8.051, 2.0], [4.391, 6.142, 2.0], [7.264, 0.6, 5.923], [7.878, 10.159, 5.922], [5.076, 2.53, 5.907], [10.07, 8.23, 5.91], [0.687, 6.327, 5.923], [2.896, 4.427, 5.923], [2.798, 10.892, 6.35], [4.884, 8.889, 6.389], [1.989, 1.13, 6.456], [7.107, 7.042, 6.37], [9.122, 4.922, 6.48], [-0.048, 3.218, 6.361], [3.929, 10.039, 7.314], [6.204, 8.194, 7.354], [3.432, 0.489, 7.414], [8.354, 6.347, 7.408], [10.633, 4.338, 7.399], [1.181, 2.472, 7.384], [7.398, 0.78, 7.629], [8.0, 10.226, 7.673], [5.19, 2.615, 7.652], [10.215, 8.361, 7.671], [0.769, 6.466, 7.691], [2.959, 4.505, 7.681], [6.958, 2.456, 7.891], [9.057, 0.444, 8.078], [4.688, 4.269, 8.041], [9.743, 10.059, 7.923], [0.346, 8.118, 8.05], [2.507, 6.188, 8.02], [3.001, 8.968, 8.37], [5.189, 7.04, 8.348], [0.856, 10.828, 8.344], [7.371, 5.165, 8.357], [9.594, 3.206, 8.346], [0.187, 1.312, 8.34], [4.86, 11.04, 8.332], [6.973, 9.183, 8.391], [4.316, 1.459, 8.365], [9.209, 7.297, 8.377], [-0.162, 5.337, 8.393], [2.053, 3.374, 8.394], [1.334, 9.258, 8.811], [3.568, 7.423, 8.173], [-0.683, 11.286, 7.889], [5.755, 5.48, 8.27], [8.072, 3.722, 7.811], [10.138, 1.652, 8.317], [5.336, 10.514, 9.067], [1.284, 9.118, 10.393]], "held_atoms": [0, 1, 2, 3, 4, 5, 6, 7, 8, 9, 10, 11, 12, 13, 14, 15, 16, 17, 18, 19, 20, 21, 22, 23, 24, 25, 26, 27, 28, 29, 30, 31, 32, 33, 34, 35, 36, 37, 38, 39, 40, 41, 42, 43, 44, 45, 46, 47], "kicked_atoms": [84, 96], "direction_of_the_kick": [0, 0, 1], "moves_of_over_0.2_Å_by_the_end_of_the_trial_at_9.198_eV": {"Si 66": [-0.18, -0.21, -0.12], "N 84": [0.8, 1.23, 3.78], "N 85": [-0.22, 0.02, 0.0], "N 86": [0.16, -0.29, 0.0], "Si 94": [-0.14, -0.16, 0.23], "H 96": [0.94, 1.21, 2.37]}}, "run_times": ["r²SCAN relaxation in VASP (98 atoms): 519 s on 16 vCPUs (AMD EPYC).", "single point in VASP (r²SCAN), 7 runs (96 to 98 atoms): 102 to 480 s each on 16 vCPUs (AMD EPYC, Intel Xeon).", "single points of a free atom or molecule in VASP, in several spin states (r²SCAN), 4 runs (2 atoms): 55 to 80 s each on 16 vCPUs (AMD EPYC, Intel Xeon).", "a leg of a r²SCAN trajectory in VASP, 7 runs (98 atoms): 560 to 4,586 s each on 16 vCPUs (AMD EPYC, Intel Xeon).", "single points in VASP (r²SCAN, r²SCAN+rVV10, PBEsol, RPBE), 2 runs (96 to 98 atoms): 182 to 261 s each on 16 vCPUs (AMD EPYC).", "single points of a free atom or molecule in VASP, in several spin states (r²SCAN, r²SCAN+rVV10, PBEsol, RPBE) (2 atoms): 125 s on 16 vCPUs (AMD EPYC).", "r²SCAN single point in VASP, with Bader's charges by critic2 (98 atoms): 159 s on 16 vCPUs (AMD EPYC).", "single points in VASP (r²SCAN, HSE06), 2 runs (96 to 98 atoms): 255 to 323 s each on 16 vCPUs (AMD EPYC).", "single points of a free atom or molecule in VASP, in several spin states (r²SCAN, HSE06) (2 atoms): 205 s on 16 vCPUs (AMD EPYC)."]}